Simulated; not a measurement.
{"formula": "CuGePS", "space_group": "R3m", "property": "phonon spectrum", "method": {"name": "harmonic phonons by finite displacements in r²SCAN", "program": "The DFT code for the forces and phonopy 4.13 for the interpolation, with our own scripts for the force constants and sums", "known_error": "In our tests on crystals that r²SCAN makes metals without moments, the entropy at 298 K was typically 2% from the measured one and at worst 13% too low (13 crystals), the highest optical frequency at Γ, without any longitudinal shift, typically 4% and at worst 14% (14), and the zone's boundary wasn't tested."}, "notes": ["The force constants are from frozen waves at 8 distinct wavevectors, on a superlattice that is at least 14 Å across.", "The electrons are smeared by 0.15 eV, which weakens any anomaly that comes from the Fermi surface.", "The sums over the modes are given whether or not the crystal survives to each temperature, and leave out anharmonicity, thermal expansion and the electrons' part.", "The k-points can move a metal's low modes far: in our tests a denser mesh raised one by half in one metal, and made a large imaginary one real in another.", "An instability that the Fermi surface causes between the calculated wavevectors could be missed, as could a weak one to a uniform strain.", "The Debye temperature is that of a Debye spectrum with the same mean frequency, and can lie far from the usual one, which rests on the sound waves.", "The dispersion's lines are in the reciprocal axes of the conventional cell, and run from Γ up to the wave that doubles the primitive cell. A point with * is interpolated, which is least sure for the lowest branches, and can make a real mode imaginary.", "Wavevectors q are in the reciprocal axes of the conventional cell.", "The remaining notes are on the crystal's structure and ground state.", "r²SCAN puts Cu's and Ag's filled d levels too high, so such a compound's gap is typically 0.6 to 1.1 eV too narrow, and can close."], "caution": "Some of these results are doubtful; see the notes after them.", "values": {"has_imaginary_modes": false, "highest_frequency_cm-1": 433, "optical_frequencies_at_gamma_cm-1": [76, 76, 184, 254, 254, 352, 352, 374, 408], "frequencies_at_zone_boundary_cm-1": {"q = (0, 0, 3/2)": [60, 60, 65, 65, 132, 163, 256, 256, 356, 356, 360, 433], "q = (0, 1/2, 1)": [67, 81, 106, 109, 169, 226, 280, 321, 331, 343, 364, 389], "q = (1/2, 0, 1/2)": [77, 114, 120, 130, 162, 211, 281, 318, 329, 334, 354, 408]}, "dispersion_cm-1": {"(ζ, 0, 0)": {"ζ = 0": [0, 0, 0, 76, 76, 184, 254, 254, 352, 352, 374, 408], "ζ = 3/8*": [70, 97, 112, 127, 165, 203, 278, 311, 333, 334, 363, 402], "ζ = 3/4": [73, 85, 99, 124, 149, 176, 270, 291, 339, 341, 365, 407], "ζ = 9/8*": [50, 72, 80, 97, 116, 172, 259, 267, 350, 350, 368, 417], "ζ = 3/2": [67, 81, 106, 109, 169, 226, 280, 321, 331, 343, 364, 389]}, "(ζ, ζ, 0)": {"ζ = 0": [0, 0, 0, 76, 76, 184, 254, 254, 352, 352, 374, 408], "ζ = 1/6*": [62, 89, 118, 122, 153, 183, 276, 295, 336, 339, 371, 395], "ζ = 1/4": [81, 107, 126, 146, 165, 197, 294, 308, 321, 343, 358, 396], "ζ = 1/3*": [90, 111, 115, 154, 167, 203, 303, 307, 315, 349, 354, 392], "ζ = 1/2": [67, 81, 106, 109, 169, 226, 280, 321, 331, 343, 364, 389]}, "(0, 0, ζ)": {"ζ = 0": [0, 0, 0, 76, 76, 184, 254, 254, 352, 352, 374, 408], "ζ = 3/8*": [20, 20, 43, 76, 76, 183, 254, 254, 353, 353, 372, 412], "ζ = 3/4*": [37, 37, 74, 74, 83, 179, 255, 255, 354, 354, 366, 422], "ζ = 9/8*": [52, 52, 70, 70, 115, 171, 255, 255, 355, 355, 362, 430], "ζ = 3/2": [60, 60, 65, 65, 132, 163, 256, 256, 356, 356, 360, 433]}}, "density_of_states": {"bin_width_cm-1": 25, "percent_of_modes": [0, 1, 5, 11, 13, 5, 8, 4, 4, 0, 4, 7, 8, 14, 9, 6, 3, 0]}, "mean_frequency_cm-1": 230, "mean_frequency_by_element_cm-1": {"Cu": 136, "Ge": 193, "P": 309, "S": 283}, "debye_temperature_of_the_mean_frequency_K": 441, "widest_gap_cm-1": 28, "branch_groups": [{"branches": 6, "range_cm-1": [0, 226], "kinetic_energy_percent": {"Cu": 44, "Ge": 38}}, {"branches": 5, "range_cm-1": [254, 380], "kinetic_energy_percent": {"P": 46, "S": 39}}, {"branches": 1, "range_cm-1": [387, 433], "kinetic_energy_percent": {"S": 52, "Ge": 28, "P": 19}}], "zero_point_energy_meV_per_atom": 42.8, "vibrational_free_energy_meV_per_atom": {"50 K": 42, "100 K": 40, "200 K": 25, "298 K": 1, "600 K": -114, "1000 K": -325}, "vibrational_entropy_J_per_K_mol_atoms": {"50 K": 2.5, "100 K": 8.4, "200 K": 19.4, "298 K": 27.7, "600 K": 44.1, "1000 K": 56.6}, "isochoric_heat_capacity_J_per_K_mol_atoms": {"50 K": 5.3, "100 K": 12.0, "200 K": 19.4, "298 K": 22.1, "600 K": 24.2, "1000 K": 24.7}, "isochoric_specific_heat_at_298_K_J_per_g_K": 0.444, "mean_on_site_force_constant_N_per_m": {"Cu": 88, "Ge": 206, "P": 189, "S": 167}, "rms_displacement_along_one_axis_at_298_K_Å": {"Cu": 0.108, "Ge": 0.08, "P": 0.08, "S": 0.09}, "rms_displacement_along_one_axis_at_0_K_Å": {"Cu": 0.049, "Ge": 0.04, "P": 0.047, "S": 0.049}, "rms_displacement_by_axis_at_298_K_Å": {"Cu": {"c": 0.096, "perpendicular to c": 0.114}, "Ge": {"c": 0.081, "perpendicular to c": 0.08}, "P": {"c": 0.08, "perpendicular to c": 0.08}, "S": {"c": 0.082, "perpendicular to c": 0.093}}}, "structure": {"cell": {"a": 3.747, "c": 18.463}, "sites": [["Cu", "3a", 0, 0, 0], ["Ge", "3a", 0, 0, 0.4928], ["P", "3a", 0, 0, 0.8798], ["S", "3a", 0, 0, 0.3731]], "relaxed_in": "r²SCAN", "starting_structure": "a calculated one, made by putting other elements into a structure from the Materials Project or the Crystallography Open Database and relaxing it with the learned potential PET-OMat"}, "ground_state": {"method": "r²SCAN", "program": "dft", "energy_above_hull_meV_per_atom": 0, "magnetic_order": "none"}, "notes_on_the_results": {"notes": ["The zone's boundary is listed only where a wave doubles the cell. The softest mode there has 63% of its kinetic energy on Cu, 25% on S and 10% on Ge, and moves the atoms mostly perpendicular to c. Cu moves furthest.", "It's calculated as a metal, without LO–TO splitting, so if the real crystal has a gap, the top of each band of modes may be too low."]}, "run_times": {"this_property": ["r²SCAN single point (4 atoms, 2,048 k-points): 21 s on 4 vCPUs (AMD EPYC).", "r²SCAN single point, 12 runs: from 13 s (4 atoms, 2,048 k-points) to 35 s (8 atoms, 1,024 k-points) on 16 vCPUs (AMD EPYC), summing to 4.7 min.", "r²SCAN single point, 45 runs: from 21 s (8 atoms, 1,024 k-points) to 67 s (16 atoms, 512 k-points) on 16 vCPUs (AMD EPYC), summing to 33 min.", "phonopy, phonon spectrum and thermal properties from given force constants (4 atoms): 2 s on 4 vCPUs (AMD EPYC).", "phonopy, phonon density of states from given force constants (4 atoms): 1 s on 4 vCPUs (AMD EPYC).", "phonopy, phonon dispersion from given force constants (4 atoms): 1 s on 4 vCPUs (AMD EPYC).", "Together these used 10 vCPU-hours."]}}